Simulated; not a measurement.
{"formula": "YIn3", "space_group": "Pm-3m", "property": "surface energy and work function", "of": {"face": "(1 1 1)", "termination": "YIn3, with YIn3 at 2.66 Å beneath it as cut"}, "method": {"name": "r²SCAN on a slab", "program": "dft", "known_error": "In our r²SCAN tests, work functions were 0.2 eV too low on average and up to 0.7 (37 faces of 16 crystals), and five elements' mean surface energies within 21% of measurement; compounds' are untested."}, "notes": ["The surface stress is rough: in our test on one face of a metal, it went from 0.8 to 1.9 N/m with the mesh and the thickness.", "The cut breaks 16.3 In–In (3.26 Å) and 16.3 Y–In (3.26 Å) bonds per nm², for the two new faces together.", "The slab is bare and stoichiometric. A learned potential (PET-OMat) chose its cut and starting positions, from which r²SCAN relaxed it. A reconstruction may have been missed, and no other thickness was tried."], "caution": "The crystal's structure or ground state is in some doubt; see the notes after the results.", "values": {"surface_energy_J_per_m2": 0.68, "work_function_eV": 4.0, "tensile_surface_stress_averaged_over_directions_N_per_m": 2.0, "outer_atoms_move_out_from_slab_middle_A": {"Y": -0.12, "In": 0.21}}, "structure": {"cell": {"a": 4.614}, "sites": [["Y", "1a", 0, 0, 0], ["In", "3c", 0, 0.5, 0.5]], "relaxed_in": "r²SCAN", "starting_structure": "a measured one from the Crystallography Open Database", "slab": {"atoms": 24, "thickness_A": 16.0, "surface_cell": {"a": 6.52, "b": 6.52, "gamma": 60.0}}}, "ground_state": {"method": "r²SCAN", "program": "dft", "energy_above_hull_meV_per_atom": 0, "magnetic_order": "none"}, "notes_on_the_results": {"notes": ["The remaining notes are on the crystal's structure and ground state.", "Learned potentials relaxed some other structures of this formula and put them higher, and DFT didn't calculate them, so one may still be lower."]}, "run_times": {"this_property": ["The learned potential PET-OMat, first guess at the structure, which DFT may not use (4 atoms): 7 s on 4 vCPUs (AMD EPYC).", "The learned potential PET-OMat, screening and relaxations of candidate slabs, 3 runs (at most 112 atoms): from 23 s (1 face) to 76 s (9 faces) on 16 vCPUs (AMD EPYC), summing to 2.1 min.", "r²SCAN relaxation in a fixed cell, 5 runs (cell with vacuum): from 15 s (24 atoms, 36 k-points, 5 steps) to 92 s (20 atoms, 48 k-points, 5 steps) on 16 vCPUs, summing to 4.0 min.", "r²SCAN single point, 4 runs (cell with vacuum): from 13 s (24 atoms, 81 k-points) to 93 s (40 atoms, 54 k-points) on 16 vCPUs, summing to 3.1 min.", "r²SCAN single point, 5 runs: from 16 s (4 atoms, 2,160 k-points) to 39 s (8 atoms, 1,080 k-points) on 4 vCPUs (AMD EPYC), summing to 2.0 min.", "Together these used 2.6 vCPU-hours.", "These runs were for 5 cuts of its faces together."]}}